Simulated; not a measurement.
{"formula": "TiV2C3", "space_group": "C2/m", "property": "electric field gradients and quadrupole couplings", "method": {"name": "r²SCAN", "program": "dft", "known_error": "In our tests on 74 crystals, 83 quadrupole couplings of various elements lay typically 10% from the measured ones, and within 25% four times in five, though small ones can be far off."}, "notes": ["The gradients are for atoms at rest. Vzz is the tensor's principal value of largest size. A coupling is the size of eQVzz/h, for the isotope's tabulated quadrupole moment Q (Stone, IAEA, INDC(NDS)-0833, 2021). A site's number counts its element's sites in the structure's order."], "caution": "Some of these results are doubtful; see the notes after them.", "structure": {"cell": {"a": 5.143, "b": 8.907, "c": 5.15, "beta": 109.42}, "sites": [["Ti", "4g", 0, 0.3332, 0], ["V", "2a", 0, 0, 0], ["V", "2d", 0, 0.5, 0.5], ["V", "4h", 0, 0.168, 0.5], ["C", "4i", 0.2438, 0, 0.742], ["C", "8j", 0.25, 0.1649, 0.2554]], "relaxed_in": "r²SCAN", "starting_structure": "a calculated one from the Alexandria database"}, "values": {"sites": {"Ti": {"Vzz_1e21_V_per_m2": 0.44, "asymmetry": 0.39, "isotope": "49Ti", "quadrupole_coupling_size_MHz": 2.64, "highest_NQR_line_MHz": 0.557}, "V1": {"Vzz_1e21_V_per_m2": 1.31, "asymmetry": 0.09, "Vzz_axis": "at 58° to its shortest bond (to C)", "isotope": "51V", "quadrupole_coupling_size_MHz": 1.65, "highest_NQR_line_MHz": 0.353}, "V2": {"Vzz_1e21_V_per_m2": 1.29, "asymmetry": 0.49, "Vzz_axis": "along a", "isotope": "51V", "quadrupole_coupling_size_MHz": 1.62, "highest_NQR_line_MHz": 0.339}, "V3": {"Vzz_1e21_V_per_m2": -1.02, "asymmetry": 0.81, "Vzz_axis": "at 51° to its shortest bond (to C)", "isotope": "51V", "quadrupole_coupling_size_MHz": 1.29, "highest_NQR_line_MHz": 0.257}, "C1": {"Vzz_1e21_V_per_m2": 0.18, "asymmetry": 0.31}, "C2": {"Vzz_1e21_V_per_m2": 0.19, "asymmetry": 0.51}}}, "ground_state": {"method": "r²SCAN", "program": "dft", "energy_above_hull_meV_per_atom": 44, "magnetic_order": "none"}, "notes_on_the_results": {"notes": ["By Löwdin's projections, V1's d orbitals hold 3.73 electrons, and dxy + dx²−y² − (dxz + dyz)/2 − dz² is +0.05, with z along the axis of Vzz; V2's d orbitals hold 3.74 electrons, and dxy + dx²−y² − (dxz + dyz)/2 − dz² is +0.05, with z along the axis of Vzz; V3's d orbitals hold 3.74 electrons, and dxy + dx²−y² − (dxz + dyz)/2 − dz² is −0.04, with z along the axis of Vzz. These counts move charge from anions to cations, so they compare only between sites with like neighbours, and to about 0.03 electron. A positive imbalance makes Vzz more positive, but uneven p orbitals, which aren't counted, often outweigh it.", "At Ti, C1 and C2, a coarser mesh of k-points may change the gradient by up to a quarter, or by 0.04 × 10²¹ V/m² where it is small.", "Where the asymmetry is near 1, Vzz's sign and axis say little."]}, "run_times": {"this_property": ["r²SCAN single point with electric field gradients, 2 runs (12 atoms): 9 s (768 k-points) and 17 s (1,617 k-points) on 16 vCPUs (AMD EPYC).", "r²SCAN single point (12 atoms, 768 k-points): 13 s on 16 vCPUs (AMD EPYC).", "Together these used 10 vCPU-minutes."]}}